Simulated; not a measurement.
{"formula": "Ca2Pd5InGe2", "space_group": "P4/mbm", "property": "orbital make-up of the electronic states", "method": {"name": "r²SCAN, with Löwdin's projections of the states", "program": "our DFT code", "known_error": "In our tests on 61 crystals, our DFT code and VASP agreed within 0.05 eV on a centre and 1 point on a share nine times in ten, but another choice of orbitals often changes a share by 10 to 60% of itself, and typically moves a centre by 0.1 eV, or by 0.3 for an early metal's d and 0.7 for a metal's p."}, "notes": ["Our DFT code projects the states on free atoms' orbitals, made orthogonal by Löwdin's method, and our own script averages over energy, so counts and shares are approximate.", "A shell's centre is the mean energy of the middle 80% of its filled states, over all its element's atoms, and its marks are the means around their 10% and 90% points. Its count includes its share of the bonds, so a formally empty shell has one too.", "Energies are from the Fermi level, and states are counted down to −12 eV, or −17 for In 5s, In 5p, Ge 4s and Ge 4p. A shell may have gaps between its marks, so its centre is a mean and needn't be a level. Weight in a distant band can pull a mark far out, and the centre too.", "Densities of states are of both spins, and are converged to about 5%, except beside narrow peaks and in dips. Those at the Fermi level are averaged over about 0.1 eV, so beside a steep edge they take in its tail.", "The rest of the states lies in shells that aren't named, such as most elements' outer s, or in no orbital, as between the atoms. Most metals' empty p shells aren't projected on, so their neighbours' counts and shares take in part of that weight.", "The empty d shell of Ca is projected on for the shares, and not for the counts.", "The d shell of Ca is wide enough to take in part of the neighbours' states, so its weight at the Fermi level can be too high.", "These states are calculated without spin–orbit coupling, which would split In 5p."], "values": {"filled_shells": {"Pd 4d": {"electrons_per_atom": 9.4, "centre_eV": -3.38, "lower_mark_eV": -4.9, "upper_mark_eV": -2.0}, "In 5s": {"electrons_per_atom": 1.2, "centre_eV": -6.3, "lower_mark_eV": -7.5, "upper_mark_eV": -2.6}, "In 5p": {"electrons_per_atom": 2.3, "centre_eV": -2.91, "lower_mark_eV": -5.7, "upper_mark_eV": -0.7}, "Ge 4s": {"electrons_per_atom": 1.5, "centre_eV": -9.34, "lower_mark_eV": -10.7, "upper_mark_eV": -2.6}, "Ge 4p": {"electrons_per_atom": 3.1, "centre_eV": -3.71, "lower_mark_eV": -5.8, "upper_mark_eV": -0.6}}, "states_at_the_fermi_level_per_eV_per_atom": 0.38, "mean_states_per_eV_per_atom_in_ranges_from_the_fermi_level": {"−1.5 to 0 eV": 0.37, "−0.3 to 0 eV": 0.35, "0 to 0.3 eV": 0.43, "0 to 1.5 eV": 0.48}, "shares_at_the_fermi_level_percent": {"Pd 4d": 30, "Ge 4p": 27, "Ca 3d": 10, "In 5p": 7, "Ge 4s": 4, "In 5s": 2, "the rest": 18}, "states_at_the_fermi_level_per_eV_per_atom_of_its_element": {"Ca 3d": 0.2, "Pd 4d": 0.23, "In 5s": 0.083, "In 5p": 0.26, "Ge 4s": 0.081, "Ge 4p": 0.52}}, "structure": {"cell": {"a": 10.155, "c": 3.562}, "sites": [["Ca", "4g", 0.1744, 0.6744, 0], ["Pd", "2c", 0, 0.5, 0.5], ["Pd", "8j", 0.061, 0.2085, 0.5], ["In", "2a", 0, 0, 0], ["Ge", "4g", 0.3749, 0.8749, 0]], "relaxed_in": "r²SCAN", "starting_structure": "a calculated one from the Alexandria database"}, "ground_state": {"method": "r²SCAN", "program": "our DFT code", "energy_above_hull_meV_per_atom": 71, "magnetic_order": "none"}, "notes_on_the_results": {"notes": ["Within 1.5 eV of the Fermi level the density of states, per eV and atom and averaged over about 0.1 eV, is highest (0.64) at +1.30 eV. Within 1.5 eV of the Fermi level it is lowest (0.27) at −1.10 eV."]}, "run_times": {"this_property": ["Our DFT code, r²SCAN single point with density of states, 2 runs (20 atoms, 160 k-points, 882-point k-mesh for the density of states): 45 to 84 s each on 16 vCPUs.", "Of these, the runs added for the analysis of the shells (methods run: r²SCAN) used 22 vCPU-minutes.", "Of these, the runs added for the analysis of the Fermi level (methods run: r²SCAN) used 12 vCPU-minutes.", "A calculation may also rest on runs that weren't added for it."]}}